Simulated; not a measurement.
{"formula": "NaGaThCl6", "space_group": "P4_2nm", "property": "Bader charges", "method": {"name": "r²SCAN+rVV10, with Bader's analysis of the density", "program": "our DFT code", "known_error": "In our tests on over 100 crystals, our DFT code's and VASP's mean charges of an element differed by 0.01 e in the median, and by about 0.3 e at most, in perchlorates, where our DFT code's match a calculation with all the electrons."}, "notes": ["A Bader charge is not an oxidation state: in a salt it's usually smaller, and in an alloy it also counts how the atoms share the space.", "Our own script averages the atoms' charges, and gives any maximum of the density on a bond between two like atoms of a non-metal or metalloid to those atoms.", "The values leave out spin–orbit coupling.", "The remaining notes are on the crystal's structure and ground state.", "The gap of a halide in r²SCAN+rVV10 is typically 25 to 35% too narrow, by our tests."], "structure": {"cell": {"a": 6.562, "c": 12.738}, "sites": [["Na", "2a", 0, 0, 0], ["Ga", "2a", 0, 0, 0.3319], ["Th", "2a", 0, 0, 0.6666], ["Cl", "4c", 0.1885, 0.1885, 0.8277], ["Cl", "4c", 0.2005, 0.2005, 0.5142], ["Cl", "4c", 0.2099, 0.2099, 0.1578]], "relaxed_in": "r²SCAN+rVV10", "starting_structure": "a calculated one from the Alexandria database"}, "values": {"mean_charges_e": {"Na": 0.89, "Ga": 0.78, "Th": 2.63, "Cl": -0.72}, "mean_basin_volumes_Å3": {"Na": 9.4, "Ga": 23.1, "Th": 20.3, "Cl": 35.9}}, "ground_state": {"method": "r²SCAN+rVV10", "program": "our DFT code", "energy_above_hull_meV_per_atom": 102, "magnetic_order": "none"}, "notes_on_the_results": {"notes": ["The basins leave out 2% of the cell, where the density is under 0.001 electrons per bohr³."]}, "run_times": {"this_property": ["Our DFT code, r²SCAN+rVV10 single point with Bader charges (18 atoms, 64 k-points): 59 s on 4 vCPUs (Intel Xeon)."]}}